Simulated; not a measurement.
{"formula": "SrMg3In9", "space_group": "C2/m", "property": "plasma frequency and Fermi velocity", "method": {"name": "r²SCAN", "program": "The DFT code and BoltzTraP2 26.3.1", "known_error": "In our tests on 28 metals, its plasma frequencies missed the measured ones by 13% in the median and were mostly too high, most of all in the magnets Fe and FeSn, at 1.7 and 2.6 times the measured."}, "notes": ["The sums over the Fermi surface are at 300 K, without spin–orbit coupling. The plasma frequency is Drude's, unscreened. All electrons are taken to have one mean free path λ, which isn't calculated. Correlations that make electrons heavier are left out."], "caution": "Some of these results are doubtful; see the notes after them.", "values": {"plasma_frequency_eV": 5.83, "rms_fermi_velocity_1e5_m_per_s": 9.14, "resistivity_times_mean_free_path_1e-16_ohm_m2": 14.0, "lowest_plasma_frequency_eV": 5.51, "highest_plasma_frequency_eV": 6.27, "resistivity_times_mean_free_path_along_best_axis_1e-16_ohm_m2": 12.5, "resistivity_times_mean_free_path_along_worst_axis_1e-16_ohm_m2": 15.2}, "structure": {"cell": {"a": 6.211, "b": 15.031, "c": 7.766, "beta": 112.29}, "sites": [["Sr", "2a", 0, 0, 0], ["Mg", "2d", 0, 0.5, 0.5], ["Mg", "4e", 0.25, 0.25, 0], ["In", "2c", 0, 0, 0.5], ["In", "8j", 0.0992, 0.3903, 0.2166], ["In", "8j", 0.1757, 0.1762, 0.3472]], "relaxed_in": "r²SCAN", "starting_structure": "a calculated one from the Alexandria database"}, "ground_state": {"method": "r²SCAN", "program": "dft", "energy_above_hull_meV_per_atom": 45, "magnetic_order": "none"}, "notes_on_the_results": {"notes": ["The plasma frequency is 6.27 eV along b, 5.70 at 20° from [101] and 5.51 at 6° from [10−1], with a root mean square of 5.83. On their own k-mesh, these sums have 0.40 states per eV and atom at the Fermi level.", "The resistivity times λ is 12.5 × 10⁻¹⁶ Ω m² along b, 14.5 at 8° from the normal to the bc plane and 15.2 at 8° from c, with a harmonic mean of 14.0.", "A check of the slopes at some points suggests that the interpolation makes the plasma frequency about 4% too low."]}, "run_times": {"this_property": ["r²SCAN single point with band energies, 18 runs (13 atoms, 160 k-points): from 18 s (bands at 77 k-points) to 90 s (bands at 1,864 k-points) on 16 vCPUs (AMD EPYC), summing to 17 min.", "BoltzTraP2, band interpolation and Boltzmann transport, 4 runs (13 atoms, 8 bands): from 8 s (223 irreducible k-points) to 18 s (1,425 irreducible k-points) on 4 vCPUs (AMD EPYC), summing to 44 s.", "BoltzTraP2, band interpolation and Boltzmann transport, 2 runs (13 atoms, 8 bands): 46 s (4,090 irreducible k-points) and 6.9 min (11,184 irreducible k-points) on 32 vCPUs.", "Together these used 8.6 vCPU-hours."]}}